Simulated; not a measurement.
{"formula": "NbS2BrCl", "space_group": "P-1", "property": "refractive index and optical absorption", "method": {"name": "r²SCAN+rVV10 by independent particles, moved to HSE06's gap, without excitons, local fields, phonons or spin–orbit coupling", "program": "dft", "known_error": "In our tests on 54 crystals with direct gaps over 1.2 eV, it missed the refractive index measured below the gap by 3% on average, while Abbe numbers were about a quarter too high, and absorption near the edge was often only half the measured."}, "notes": ["Local fields would lower the index and the absorption most for light polarised perpendicular to its layers. In our tests on four layered semiconductors, that index less the one within the layers was 0.2 to 0.6 too high, so a large birefringence may be half the real one, and a small one many times too small or of the wrong sign.", "The onsets share the error of HSE06's gap. We have no test on such crystals, and in our tests on other compounds of early transition metals HSE06 was usually wider than the measured gap, mostly an edge of absorption, by 0.4 to 1.0 eV.", "Coordinates of k are in the reciprocal axes of the conventional cell.", "The remaining notes are on the crystal's structure and ground state.", "The gap in r²SCAN+rVV10 is typically 20 to 30% too narrow, by our tests."], "structure": {"cell": {"a": 6.403, "b": 6.444, "c": 7.22, "alpha": 64.83, "beta": 87.6, "gamma": 61.17}, "sites": [["Nb", "2i", 0.2454, 0.1228, -0.0007], ["S", "2i", 0.4245, 0.1594, 0.6818], ["S", "2i", 0.4685, 0.7967, 0.8636], ["Br", "2i", 0.0337, 0.663, 0.7564], ["Cl", "2i", 0.1413, 0.7639, 0.2222]], "relaxed_in": "r²SCAN+rVV10", "starting_structure": "a calculated one, made by putting other elements into a structure from the Materials Project or the Crystallography Open Database and relaxing it with the learned potential PET-OMat"}, "values": {"refractive_index_at_long_wavelengths": 2.44, "electronic_permittivity": 5.97, "refractive_index_at_589_nm": 2.6, "refractive_index_at_589_nm_by_polarisation": {"perpendicular to the ab plane": 2.45, "at 9° from b": 2.58, "at 38° from a": 2.76}, "birefringence_at_long_wavelengths": 0.218, "birefringence_at_589_nm": 0.312, "abbe_number": null, "onset_of_direct_absorption_at_1_per_μm_eV": 2.67, "onset_above_band_gap_eV": 0.25, "onset_of_direct_absorption_at_10_per_μm_eV": 3.65, "direct_absorption_at_589_nm_per_μm": 0, "efficiency_of_an_ideal_solar_cell_0.5_μm_thick_by_direct_absorption_percent": 8.7}, "ground_state": {"method": "r²SCAN+rVV10", "program": "dft", "energy_above_hull_meV_per_atom": 1, "magnetic_order": "none"}, "notes_on_the_results": {"notes": ["Every transition is moved up by 0.74 eV, which makes the least direct gap 2.43 eV, as in HSE06. That is also its band gap.", "The transition across r²SCAN+rVV10's least direct gap, at the zone-boundary point k = (0.5, 0, −0.5), is forbidden or nearly so: its Kane energy 2|p|²/m is under 0.01 eV. The first transition at that point whose mean Kane energy is 1 eV or more lies 2.67 eV higher.", "Some polarisation reaches 1 per μm at 2.56 eV, and at 3.04 eV all of them do, a spread of 0.48 eV. The first polarisation lies at 8° from b and the last perpendicular to the ab plane, 82° apart.", "Up to 9 eV, the mean ε₂, smoothed by 0.1 eV, has peaks of 8.1 at 3.9 eV, 7.9 at 5.0 eV, 8.7 at 5.7 eV and 6.5 at 7.2 eV.", "The mean index rises by 0.1645 from 656 to 486 nm, for an Abbe number of 9.7, which doesn't count, since the crystal absorbs at or near those wavelengths.", "Sunlight (AM1.5G) offers 7.2 mA/cm² above the band gap of 2.43 eV, of which a film 500 nm thick on a mirror, with no reflection at its front, absorbs 4.5. With only the radiative loss of a perfect absorber with that gap, a film's efficiency would be 8.7%."]}, "run_times": {"this_property": ["HSE06 single point with band energies (10 atoms, 48 k-points, bands at 5 k-points): 19 s on 16 vCPUs (AMD EPYC).", "r²SCAN+rVV10 single point with independent-particle optics (10 atoms, 80 k-points, 93 bands, k·p interpolation between the k-points): 51 s on 4 vCPUs (Intel Xeon).", "r²SCAN+rVV10 single point with independent-particle optics (10 atoms, 80 k-points, 1 k-point for the optics, 28 empty bands): 31 s on 4 vCPUs (Intel Xeon).", "Together these used 11 vCPU-minutes."]}}